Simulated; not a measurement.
{"formula": "La6CoIn2N", "space_group": "P-1", "property": "electric field gradients and quadrupole couplings", "method": {"name": "r²SCAN", "program": "dft", "known_error": "In our tests on 74 crystals, 83 quadrupole couplings of various elements lay typically 10% from the measured ones, and within 25% four times in five, though small ones can be far off."}, "notes": ["The gradients are for atoms at rest. Vzz is the tensor's principal value of largest size. A coupling is the size of eQVzz/h, for the isotope's tabulated quadrupole moment Q (Stone, IAEA, INDC(NDS)-0833, 2021). A site's number counts its element's sites in the structure's order.", "Spin–orbit coupling is left out, which can move the gradients at and beside In. In our tests it moved some heavy elements' by next to nothing, and Bi's in Bi₂Se₃ by over half."], "caution": "Some of these results are doubtful; see the notes after them.", "values": {"sites": {"La1": {"Vzz_1e21_V_per_m2": -7.15, "asymmetry": 0.46, "isotope": "139La", "quadrupole_coupling_size_MHz": 35.6, "highest_NQR_line_MHz": 7.47}, "La2": {"Vzz_1e21_V_per_m2": -24.1, "asymmetry": 0.02, "isotope": "139La", "quadrupole_coupling_size_MHz": 120, "highest_NQR_line_MHz": 25.7}, "La3": {"Vzz_1e21_V_per_m2": -7.02, "asymmetry": 0.48, "isotope": "139La", "quadrupole_coupling_size_MHz": 35.0, "highest_NQR_line_MHz": 7.32}, "Co": {"Vzz_1e21_V_per_m2": -17.1, "asymmetry": 0.01, "isotope": "59Co", "quadrupole_coupling_size_MHz": 174, "highest_NQR_line_MHz": 37.3}, "In": {"Vzz_1e21_V_per_m2": 0.99, "asymmetry": 0.85, "Vzz_axis": "towards a neighbouring La", "isotope": "115In", "quadrupole_coupling_size_MHz": 18.4, "highest_NQR_line_MHz": 2.88}, "N": {"Vzz_1e21_V_per_m2": -2.06, "asymmetry": 0.01, "isotope": "14N", "quadrupole_coupling_size_MHz": 1.02, "highest_NQR_line_MHz": 0.767}}}, "structure": {"cell": {"a": 7.307, "b": 7.309, "c": 7.546, "alpha": 119.34, "beta": 118.82, "gamma": 89.94}, "sites": [["La", "2i", 0.2066, 0.7125, 0.9785], ["La", "2i", 0.272, 0.2504, 0.5444], ["La", "2i", 0.2868, 0.228, 0.0207], ["Co", "1a", 0, 0, 0], ["In", "2i", 0.2514, 0.7476, 0.5001], ["N", "1e", 0.5, 0.5, 0]], "relaxed_in": "r²SCAN", "starting_structure": "a calculated one from the Alexandria database"}, "ground_state": {"method": "r²SCAN", "program": "dft", "energy_above_hull_meV_per_atom": 108, "magnetic_order": "none"}, "notes_on_the_results": {"notes": ["At In, a coarser mesh of k-points changes the gradient by 6%.", "By Löwdin's projections, In's p orbital along the axis of Vzz holds 0.83 electrons, and the two across it 0.84 each on average. These counts move charge from anions to cations, so they compare only between sites with like neighbours, and to about 0.03 electron. In our tests an imbalance of under 0.2 electron followed the gradient poorly.", "At La1, La2, La3, Co and N, a coarser mesh of k-points may change the gradient by up to a quarter, or by 0.04 × 10²¹ V/m² where it is small.", "Where the asymmetry is near 1, Vzz's sign and axis say little."]}, "run_times": {"this_property": ["r²SCAN single point with electric field gradients, 2 runs (10 atoms): 97 s (9×9×9 k-mesh) and 2.7 min (11×11×11 k-mesh) on 16 vCPUs (Intel Xeon).", "r²SCAN single point (10 atoms, 7×7×7 k-mesh): 27 s on 16 vCPUs (AMD EPYC).", "Together these used 77 vCPU-minutes."]}}